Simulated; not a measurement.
{"formula": "Ti4V3Cr5", "space_group": "Amm2", "property": "altermagnetism and spin splitting", "method": {"name": "r²SCAN", "program": "The DFT code and BoltzTraP2 26.3.1", "known_error": "Its classing of a given order agreed with a second analysis for all 137 antiferromagnets in our tests, and r²SCAN overstated the largest splitting by 40% in the one metal that we set against photoemission (Yang et al., arXiv:2405.12575)."}, "notes": ["The remaining notes are on the crystal's structure and ground state.", "r²SCAN puts the magnetic metals Cr, Fe and Co too low in energy beside many of their compounds, so one that has been made can seem unstable, most of all where that element is among its competing phases."], "caution": "The crystal's structure or ground state is in some doubt; see the notes after the results.", "values": {"is_altermagnet": true, "largest_spin_moment_within_a_sphere_μB": 0.98, "wave_type": "d", "mean_splitting_in_the_top_1_eV_of_filled_states_eV": 0.026, "mean_splitting_in_the_bottom_1_eV_of_empty_states_eV": 0.024, "largest_splitting_in_those_filled_states_eV": 0.19, "largest_spin_polarisation_of_a_current_percent": null, "is_clearly_below_other_sorts_of_order": false, "best_other_order_less_best_altermagnet_meV_per_magnetic_atom": 1.1}, "structure": {"cell": {"a": 7.986, "b": 4.87, "c": 8.55}, "sites": [["Ti", "4c", 0.1916, 0, 0], ["Ti", "4c", 0.316, 0, 0.3321], ["V", "2a", 0, 0, 0.4927], ["V", "4c", 0.2534, 0, 0.6676], ["Cr", "2b", 0.5, 0, 0.8385], ["Cr", "4d", 0, 0.2444, 0.2502], ["Cr", "4e", 0.5, 0.2428, 0.0804]], "relaxed_in": "r²SCAN", "starting_structure": "a guess, made by putting other elements into another crystal's structure, and relaxing or resizing it with learned potentials"}, "ground_state": {"method": "r²SCAN", "program": "dft", "energy_above_hull_meV_per_atom": 87, "magnetic_order": "antiferromagnetic", "kind_of_order_is_decided_in_this_method": false}, "notes_on_the_results": {"notes": ["In the calculated order, spins are opposed in all of the Cr3–Cr3 pairs at 2.36 Å and in all of the Cr2–Cr2 pairs at 2.38 Å. An element's sites are numbered as they come in the structure. The real crystal's pattern can be another.", "It is an altermagnet, of d-wave type. No translation or inversion takes one spin's atoms to the other's, but a twofold rotation does. So the two spins' bands are split, with a sign that changes across two surfaces through Γ. Of the orders that were searched, the best that isn't an altermagnet lies within 4 meV per magnetic atom of it, which is too close to rank. That compares the best order of each sort on the structure and k-points of the search's rougher runs, and so leaves out what each gains by relaxing. An order that alternates from cell to cell is no altermagnet. For each of the 5 distinct ways to double the cell, the one that is most like this order was also run, with no atom moved from this order's own relaxed structure. The lowest of those, which alternates across the (100) planes, lies within 4 meV per magnetic atom of it, which is too close to rank. Of the others, 2 couldn't be compared, since they turned into an altermagnet as the electrons converged. One more start in a doubled cell had only some of the spins alternate. Its cell and atoms were relaxed, after which its last run ends as an altermagnet, and isn't counted. The energy that is given for the best other order counts the lowest of the doubled cells too.", "The splittings leave out spin–orbit coupling, and are between each band and the same band of the other spin at its k-point. A mean splitting is over a mesh of 1,009 k-points that is skewed to keep off the planes where symmetry allows no splitting. The largest splitting found in the top 1 eV of the filled states is 0.19 eV, between −0.51 and −0.32 eV from the Fermi level, at a point near k = (0.5, 0.34, 0.69). Bands are paired in order of energy, which understates a splitting where they cross. By BoltzTraP2, at 300 K and with one relaxation time for both spins, a current is polarised by 4% at most, which is less than the k-mesh resolves. Here k is in the reciprocal axes of the conventional cell.", "The remaining notes are on the crystal's structure and ground state.", "The magnetic order is undecided, since the lowest states are too close to rank with confidence. DFT often gives a metal weak moments that the real one lacks, so this one's may not be real."]}, "run_times": {"this_property": ["r²SCAN single point with band energies (12 atoms, 600 k-points, bands at 504 k-points, spin-polarised): 1.7 min on 16 vCPUs (AMD EPYC).", "BoltzTraP2, band interpolation and Boltzmann transport for one spin (12 atoms, 14 bands, 382 irreducible k-points): 5 s on 16 vCPUs (Intel Xeon).", "r²SCAN single point, 9 runs (spin-polarised): from 52 s (12 atoms, 256 k-points) to 6.4 min (24 atoms, 128 k-points) on 16 vCPUs (AMD EPYC), summing to 27 min.", "r²SCAN relaxation (24 atoms, 128 k-points, spin-polarised, 3 steps): 14 min on 16 vCPUs (Intel Xeon).", "r²SCAN single point (24 atoms, 128 k-points, spin-polarised): 9.1 min on 4 vCPUs (Intel Xeon).", "Together these used 12 vCPU-hours."]}}